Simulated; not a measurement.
{"formula": "Sr4SBr6", "space_group": "P4_2/nmc", "property": "spin–orbit splittings at the band edges", "method": {"name": "r²SCAN with spin–orbit coupling", "program": "dft", "known_error": "In our tests on 11 semiconductors with no atom heavier than tellurium, r²SCAN's split-off energies were typically 5% under the measured ones (in Carrier and Wei, arXiv:cond-mat/0403409), while its gaps are usually too narrow, and its spin splittings have had only one test against measurement (Sakano et al., arXiv:1205.3005)."}, "notes": ["The bands, and so the gap, were made self-consistent with spin–orbit coupling, with no atom moved.", "The crystal has an inversion, which with time reversal keeps every level twofold, so no band's spins are split.", "Coordinates of k are in the reciprocal axes of the conventional cell.", "The remaining notes are on the crystal's structure and ground state.", "The gap of a halide in r²SCAN+rVV10 is typically 25 to 35% too narrow, by our tests."], "structure": {"origin_choice": 2, "cell": {"a": 10.076, "c": 7.298}, "sites": [["Sr", "8g", 0.25, 0.0023, 0.0694], ["S", "2a", 0.75, 0.25, 0.75], ["Br", "4d", 0.25, 0.25, 0.3302], ["Br", "8f", 0.5414, 0.4586, 0.25]], "relaxed_in": "r²SCAN+rVV10", "starting_structure": "a calculated one from the Alexandria database"}, "values": {"r²SCAN_gap_without_the_coupling_eV": 4.46, "r²SCAN_gap_with_the_coupling_eV": 4.45, "valence_top_at": "near k = (0.42, 0.42, 0)", "conduction_bottom_at": "Γ", "valence_spin_splitting_meV": 0, "valence_spin_splitting_coefficient_α_eV_Å": 0, "conduction_spin_splitting_meV": 0, "conduction_spin_splitting_coefficient_α_eV_Å": 0}, "ground_state": {"method": "r²SCAN+rVV10", "program": "dft", "energy_above_hull_meV_per_atom": 45, "magnetic_order": "none"}, "notes_on_the_results": {"notes": ["Without the coupling, neither edge is a threefold level that lies clear of the other bands, so no split-off energy is given."]}, "run_times": {"this_property": ["r²SCAN single point, 2 runs (22 atoms): 19 s (16 k-points) and 37 s (54 k-points) on 4 vCPUs (Intel Xeon).", "r²SCAN single point with band energies, 2 runs (22 atoms, 16 k-points): 17 s (bands at 13 k-points) and 41 s (bands at 32 k-points) on 16 vCPUs (Intel Xeon).", "r²SCAN+SOC single point with band energies (22 atoms, 16 k-points, with a search for the band edges over many further k-points): 36 s on 16 vCPUs (Intel Xeon).", "Together these used 29 vCPU-minutes."]}}